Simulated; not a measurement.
{"subject": "Diffusion of Mg along the Σ17 (410)[001] symmetric tilt boundary of Cu (fcc)", "series": ["Solutes and the host's own atoms diffusing along the Σ17 (410)[001] symmetric tilt boundary of Cu (fcc), in which the moving element changes", "Diffusion of Mg along grain boundaries of Cu (fcc), in which the boundary changes", "Diffusion of Mg along the Σ17 (410)[001] symmetric tilt boundary of metals, in which the host changes"], "method": "Plane-wave PAW r²SCAN, at a cutoff of 450 eV, with no spin–orbit coupling, zero-point energy, tunnelling or entropy. The periodic cell has 162 sites and one defect, 9.1 Å from its images. Its size is fixed, as are the atoms at its second boundary, 12.0 Å away. The perfect crystal's cell has 108 sites, and meshes that are about as dense. A learned potential proposed the defect's forms and the hops between them, some of several atoms at once, within about 4.5 Å of the boundary. An optimiser of ours then relaxed on r²SCAN's forces the forms that might be lowest, and the forms and saddles of the lowest routes, aiming at 0.03 eV/Å, on 4 k-points and with a Gaussian smearing of 0.25 eV. Those runs had no spin. It passed by those of the host's hops that the potential, corrected by the case's DFT results, put about 0.3 eV or more under their route's top. Hops in which atoms pass from site to site in a ring round the cell were left out. Each relaxed hop was traced from end to end, in steps that move no atom by more than about 1 Å, so a short one may have no points but its ends and its top. No frequencies were calculated. Each energy is a single point on 32 k-points, with a search for lower electronic states, extrapolated from a smearing of 0.15 eV. There the program solves a few k-points and interpolates to the rest, and the search's trials take a coarser mesh. The other methods are such single points on r²SCAN's deciding structures, on 32 k-points, scaled to their own volume of Cu: PBEsol (360 eV, lengths × 0.9964) and RPBE (360 eV, lengths × 1.0269). Lengths, charges and moments are r²SCAN's. A route is a chain of hops that carries Mg on without end, at least partly along the named direction, and its migration barrier is its highest point over that defect's lowest form. A guest and its vacancy or extra atom travel together, within about half the cell's width, so routes on which they part are left out. Each activation energy counts from the lowest state in its own cell, so where the boundary binds the mover it can have a higher one than the crystal and still carry more. An activation energy adds the cost of forming that defect from the lowest state of Mg in the same cell, with the host's atoms taken from or given to the perfect crystal.", "known_errors": "In random cases without a gap, a second search, twice as hard and on another potential, changed the easiest direction's value by 0.03 eV on average (2% of the mean value), and by over 0.1 eV in 4 of 32, and the other direction's by 0.02 eV on average (1% of the mean value), and by over 0.1 eV in 3 of 32. In tests, mostly of metals' grain boundaries, a new search in a cell of about twice the area changed the easiest direction's value by 0.15 eV on average (8% of the mean value), and by over 0.1 eV in 7 of 12, and the other direction's by 0.13 eV on average (6% of the mean value), and by over 0.1 eV in 3 of 11. One ordered boundary or interface at 0 K isn't a real one, which is more disordered and has many routes.", "lab_check": "This sort missed its lab check, of activation energies in metals. Differences between guests in one metal were off by 0.41 eV, or 148% of their measured size. Differences between metals' self-diffusion were off by 0.50 eV, or 54% of their measured size. Most guests' measurements are of the triple product, which includes segregation, and were compared with the route's top over the guest in the perfect crystal. The median of three of our higher-energy boundaries stood for a polycrystal. Each was taken in its easiest direction, though a real polycrystal needs the harder ones too.", "clean_boundary": {"method": "r²SCAN", "crystal": "fcc", "sigma": 17, "disorientation_deg": 28.07, "energy_J_m2": 0.984, "excess_volume_A": 0.25, "work_of_separation_J_m2": 2.79, "roomiest_hole_radius_A": 2.03, "roomiest_hole_radius_in_the_bulk_A": 1.79, "repeat_in_coincidence_cells": 1, "found_by": "A search of 1,750 trials on interatomic potentials, ranked by the learned PET-MAD, varied the grains' slide, the boundary's number of atoms and its repeat, at the crystal's composition. r²SCAN relaxed the lowest candidates, and this is the lowest of those that ended soundly, or the simplest that ties with it."}, "doubts": ["Some of these results are doubtful; see the notes after them."], "in_the_perfect_crystal": [{"defect": "Mg on a site", "searched": {"PET-MAD": {"starts": 5, "forms": 1}, "r²SCAN": {"forms": 1}}, "forms": [{"form": "A", "Mg": {"neighbours_A": {"Cu": [2.58, 2.58, 2.58, 2.58, 2.58, 2.58, 2.58, 2.58, 2.58, 2.58, 2.58, 2.58]}, "next_atom_beyond_those_A": 3.57, "Voronoi_volume_A3": 12.2, "from_the_nearest_Cu_site_A": 0.0, "Bader_charge_e": 1.59}, "over_the_lowest_form_eV": {"r²SCAN": 0.0}}], "lowest_form_over_the_lowest_state_of_Mg_here_eV": {"r²SCAN": 0.0, "PBEsol": 0.0, "RPBE": 0.0}}, {"defect": "Mg in place of Cu, with one Cu vacancy", "searched": {"PET-MAD": {"starts": 20, "forms": 6, "paths": 9}, "r²SCAN": {"forms": 2, "paths": 2, "further_tops_looked_at": 1}}, "forms": [{"form": "A", "Mg": {"neighbours_A": {"Cu": [2.53, 2.53, 2.53, 2.53, 2.57, 2.57, 2.66, 2.66, 2.66, 2.66, 2.74]}, "next_atom_beyond_those_A": 3.36, "Voronoi_volume_A3": 13.7, "from_the_nearest_Cu_site_A": 0.22, "Bader_charge_e": 1.58}, "emptiest_Cu_site_before_it_was_emptied": {"neighbours_A": {"Cu": [2.53, 2.53, 2.53, 2.53, 2.53, 2.53, 2.53, 2.53, 2.53, 2.53, 2.53, 2.53]}, "next_atom_beyond_those_A": 3.58, "Voronoi_volume_A3": 11.4}, "nearest_atom_to_that_site_now_A": 2.31, "Mg_to_that_A": 2.31, "over_the_lowest_form_eV": {"r²SCAN": 0.0}}, {"form": "B", "Mg": {"neighbours_A": {"Cu": [2.57, 2.58, 2.58, 2.58, 2.58, 2.58, 2.58, 2.59, 2.59, 2.59, 2.59, 2.59]}, "next_atom_beyond_those_A": 3.55, "Voronoi_volume_A3": 12.2, "from_the_nearest_Cu_site_A": 0.02, "Bader_charge_e": 1.59}, "emptiest_Cu_site_before_it_was_emptied": {"neighbours_A": {"Cu": [2.53, 2.53, 2.53, 2.53, 2.53, 2.53, 2.53, 2.53, 2.53, 2.53, 2.53, 2.53]}, "next_atom_beyond_those_A": 3.58, "Voronoi_volume_A3": 11.4}, "nearest_atom_to_that_site_now_A": 2.46, "Mg_to_that_A": 4.36, "over_the_lowest_form_eV": {"r²SCAN": 0.14}}], "lowest_form_over_the_lowest_state_of_Mg_here_eV": {"r²SCAN": 1.02, "PBEsol": 1.09, "RPBE": 0.89}, "main_hops": [{"hop": 1, "between_forms": ["A", "A"], "atoms_that_move_A": [["Mg", 2.08]], "Mg_at_the_top": {"neighbours_A": {"Cu": [2.42, 2.42, 2.42, 2.42, 2.77, 2.77, 2.77, 2.77]}, "next_atom_beyond_those_A": 3.29, "Voronoi_volume_A3": 15.1, "Bader_charge_e": 1.58}, "top_over_its_two_ends_eV": {"r²SCAN": [0.35, 0.35]}, "top_over_the_lowest_form_eV": {"r²SCAN": 0.35}}, {"hop": 2, "between_forms": ["A", "B"], "atoms_that_move_A": [["Cu", 2.44]], "Cu_at_the_top": {"neighbours_A": {"Cu": [2.33, 2.34, 2.34, 2.34]}, "next_atom_beyond_those_A": 2.7, "Voronoi_volume_A3": 14.4, "Bader_charge_e": 0.04}, "top_over_its_two_ends_eV": {"r²SCAN": [0.77, 0.63]}, "top_over_the_lowest_form_eV": {"r²SCAN": 0.77}}], "lowest_route_in_any_direction": {"hops_in_a_repeat": 7, "repeat_A": 2.53, "highest_hop": 2, "migration_barrier_eV": {"r²SCAN": 0.77, "PBEsol": 0.79, "RPBE": 0.66}}}, {"defect": "Mg as an interstitial, or on a site beside an interstitial Cu atom", "not_calculated": "The learned potential put this defect's forms, and any routes that it found, over 1 eV above another's."}], "at_the_boundary": [{"defect": "Mg on a site", "searched": {"PET-MAD": {"starts": 28, "forms": 12}, "r²SCAN": {"forms": 1}}, "forms": [{"form": "A", "Mg": {"height_A": 0.0, "neighbours_A": {"Cu": [2.68, 2.68, 2.7, 2.71, 2.71, 2.71, 2.9, 2.9, 2.93, 2.93, 2.93, 2.93, 2.93, 2.94]}, "next_atom_beyond_those_A": 3.59, "Voronoi_volume_A3": 15.4, "from_the_nearest_Cu_site_A": 0.04, "Bader_charge_e": 1.6}, "over_the_lowest_form_eV": {"r²SCAN": 0.0}}], "lowest_form_over_the_lowest_state_of_Mg_here_eV": {"r²SCAN": 0.0, "PBEsol": 0.0, "RPBE": 0.0}}, {"defect": "Mg in place of Cu, with one Cu vacancy", "searched": {"PET-MAD": {"starts": 256, "forms": 219, "paths": 401}, "r²SCAN": {"forms": 24, "paths": 14, "further_tops_looked_at": 17}}, "forms": [{"form": "A", "Mg": {"height_A": 0.0, "neighbours_A": {"Cu": [2.69, 2.69, 2.71, 2.71, 2.71, 2.71, 2.85, 2.86, 2.9, 2.9, 2.91, 2.91, 2.91, 2.91]}, "next_atom_beyond_those_A": 3.58, "Voronoi_volume_A3": 15.2, "from_the_nearest_Cu_site_A": 0.09, "Bader_charge_e": 1.6}, "emptiest_Cu_site_before_it_was_emptied": {"height_A": 0.0, "neighbours_A": {"Cu": [2.37, 2.37, 2.38, 2.38, 2.38, 2.38, 2.43, 2.43, 2.54, 2.54]}, "next_atom_beyond_those_A": 3.29, "Voronoi_volume_A3": 10.8}, "nearest_atom_to_that_site_now_A": 2.17, "Mg_to_that_A": 3.75, "over_the_lowest_form_eV": {"r²SCAN": 0.0}}, {"form": "B", "Mg": {"height_A": 0.0, "neighbours_A": {"Cu": [2.68, 2.68, 2.7, 2.7, 2.7, 2.71, 2.89, 2.89, 2.91, 2.91, 2.92, 2.92, 2.92, 2.92]}, "next_atom_beyond_those_A": 3.54, "Voronoi_volume_A3": 15.2, "from_the_nearest_Cu_site_A": 0.05, "Bader_charge_e": 1.6}, "emptiest_Cu_site_before_it_was_emptied": {"height_A": 0.0, "neighbours_A": {"Cu": [2.37, 2.37, 2.38, 2.38, 2.38, 2.38, 2.43, 2.43, 2.54, 2.54]}, "next_atom_beyond_those_A": 3.29, "Voronoi_volume_A3": 10.8}, "nearest_atom_to_that_site_now_A": 2.2, "Mg_to_that_A": 4.09, "over_the_lowest_form_eV": {"r²SCAN": 0.01}}, {"form": "C", "Mg": {"height_A": 0.0, "neighbours_A": {"Cu": [2.65, 2.7, 2.7, 2.84, 2.84, 2.85, 2.85, 2.87, 2.87, 2.96, 2.97, 2.99, 3.0]}, "next_atom_beyond_those_A": 3.44, "Voronoi_volume_A3": 16.9, "from_the_nearest_Cu_site_A": 0.18, "Bader_charge_e": 1.59}, "emptiest_Cu_site_before_it_was_emptied": {"height_A": 0.0, "neighbours_A": {"Cu": [2.54, 2.54, 2.55, 2.55, 2.57, 2.57, 2.59, 2.59, 2.59, 2.59, 2.65, 2.65]}, "next_atom_beyond_those_A": 3.58, "Voronoi_volume_A3": 12.3}, "nearest_atom_to_that_site_now_A": 2.39, "Mg_to_that_A": 2.39, "over_the_lowest_form_eV": {"r²SCAN": 0.6}}, {"form": "D", "Mg": {"height_A": 0.02, "neighbours_A": {"Cu": [2.58, 2.6, 2.66, 2.66, 2.67, 2.68, 2.69, 2.69, 2.7, 2.73, 2.78, 2.81]}, "next_atom_beyond_those_A": 3.29, "Voronoi_volume_A3": 13.8, "from_the_nearest_Cu_site_A": 0.2, "Bader_charge_e": 1.58}, "emptiest_Cu_site_before_it_was_emptied": {"height_A": 1.15, "neighbours_A": {"Cu": [2.31, 2.37, 2.43, 2.43, 2.43, 2.48, 2.55, 2.55, 2.65, 2.65]}, "next_atom_beyond_those_A": 3.39, "Voronoi_volume_A3": 11.9}, "nearest_atom_to_that_site_now_A": 2.06, "Mg_to_that_A": 4.67, "over_the_lowest_form_eV": {"r²SCAN": 0.81}}, {"form": "E", "Mg": {"height_A": 1.79, "neighbours_A": {"Cu": [2.46, 2.5, 2.5, 2.53, 2.6, 2.6, 2.66, 2.67, 2.7, 2.72, 2.72, 2.83]}, "next_atom_beyond_those_A": 3.25, "Voronoi_volume_A3": 12.7, "from_the_nearest_Cu_site_A": 0.18, "Bader_charge_e": 1.58}, "emptiest_Cu_site_before_it_was_emptied": {"height_A": 1.15, "neighbours_A": {"Cu": [2.31, 2.37, 2.43, 2.43, 2.43, 2.48, 2.55, 2.55, 2.65, 2.65]}, "next_atom_beyond_those_A": 3.39, "Voronoi_volume_A3": 11.9}, "nearest_atom_to_that_site_now_A": 2.0, "Mg_to_that_A": 3.84, "over_the_lowest_form_eV": {"r²SCAN": 1.11}}, {"form": "F", "Mg": {"height_A": 3.08, "neighbours_A": {"Cu": [2.49, 2.54, 2.54, 2.55, 2.55, 2.57, 2.64, 2.64, 2.7, 2.79, 2.79, 2.95]}, "next_atom_beyond_those_A": 3.34, "Voronoi_volume_A3": 13.4, "from_the_nearest_Cu_site_A": 0.19, "Bader_charge_e": 1.58}, "emptiest_Cu_site_before_it_was_emptied": {"height_A": 1.85, "neighbours_A": {"Cu": [2.37, 2.43, 2.43, 2.49, 2.56, 2.56, 2.59, 2.59, 2.59, 2.59, 2.62, 2.85]}, "next_atom_beyond_those_A": 3.44, "Voronoi_volume_A3": 11.7}, "nearest_atom_to_that_site_now_A": 2.05, "Mg_to_that_A": 2.43, "over_the_lowest_form_eV": {"r²SCAN": 1.36}}, {"form": "G", "Mg": {"height_A": 1.86, "neighbours_A": {"Cu": [2.43, 2.51, 2.51, 2.53, 2.62, 2.62, 2.63, 2.64, 2.66, 2.66, 2.96]}, "next_atom_beyond_those_A": 3.36, "Voronoi_volume_A3": 13.4, "from_the_nearest_Cu_site_A": 0.02, "Bader_charge_e": 1.57}, "emptiest_Cu_site_before_it_was_emptied": {"height_A": 3.2, "neighbours_A": {"Cu": [2.48, 2.48, 2.48, 2.5, 2.5, 2.51, 2.53, 2.53, 2.53, 2.59, 2.59, 2.62]}, "next_atom_beyond_those_A": 3.29, "Voronoi_volume_A3": 11.4}, "nearest_atom_to_that_site_now_A": 2.36, "Mg_to_that_A": 2.63, "over_the_lowest_form_eV": {"r²SCAN": 1.56}}], "main_hops": [{"hop": 1, "between_forms": ["one that isn't listed", "one that isn't listed"], "atoms_that_move_A": [["Cu", 2.24], ["Cu", 2.16]], "Cu_at_the_top": {"height_A": 1.9, "neighbours_A": {"Cu": [2.37, 2.42, 2.51, 2.55, 2.57, 2.58, 2.64, 2.64, 2.83]}, "next_atom_beyond_those_A": 3.16, "Voronoi_volume_A3": 13.9, "Bader_charge_e": 0.04}, "top_over_the_lowest_form_eV": {"r²SCAN": 1.27}}, {"hop": 2, "between_forms": ["D", "C"], "atoms_that_move_A": [["Cu", 2.4], ["Mg", 2.24]], "Mg_at_the_top": {"height_A": 0.01, "neighbours_A": {"Cu": [2.57, 2.61, 2.62, 2.62, 2.74, 2.75, 2.79, 2.81, 2.9, 2.92]}, "next_atom_beyond_those_A": 3.36, "Voronoi_volume_A3": 16.3, "Bader_charge_e": 1.58}, "top_over_its_two_ends_eV": {"r²SCAN": [0.46, 0.67]}, "top_over_the_lowest_form_eV": {"r²SCAN": 1.27}}, {"hop": 3, "between_forms": ["one that isn't listed", "one that isn't listed"], "atoms_that_move_A": [["Cu", 2.54], ["Mg", 2.16], ["Cu", 1.62]], "Mg_at_the_top": {"height_A": 1.5, "neighbours_A": {"Cu": [2.41, 2.42, 2.63, 2.67, 2.71, 2.76, 2.76, 2.86, 2.93]}, "next_atom_beyond_those_A": 3.02, "Voronoi_volume_A3": 15.4, "Bader_charge_e": 1.58}, "top_over_the_lowest_form_eV": {"r²SCAN": 1.76}}, {"hop": 4, "between_forms": ["G", "F"], "atoms_that_move_A": [["Mg", 2.44]], "Mg_at_the_top": {"height_A": 2.49, "neighbours_A": {"Cu": [2.4, 2.41, 2.49, 2.5, 2.5, 2.65, 2.78, 2.8, 2.96, 2.96]}, "next_atom_beyond_those_A": 3.34, "Voronoi_volume_A3": 14.7, "Bader_charge_e": 1.57}, "top_over_its_two_ends_eV": {"r²SCAN": [0.23, 0.42]}, "top_over_the_lowest_form_eV": {"r²SCAN": 1.78}}, {"hop": 5, "between_forms": ["G", "E"], "atoms_that_move_A": [["Cu", 2.3]], "Cu_at_the_top": {"height_A": 1.97, "neighbours_A": {"Cu": [2.33, 2.33, 2.37, 2.37, 2.42, 2.48, 2.67, 2.77], "Mg": [2.8]}, "next_atom_beyond_those_A": 3.38, "Voronoi_volume_A3": 13.4, "Bader_charge_e": -0.08}, "top_over_its_two_ends_eV": {"r²SCAN": [0.23, 0.68]}, "top_over_the_lowest_form_eV": {"r²SCAN": 1.79}}], "lowest_route_along_[001]": {"hops_in_a_repeat": 16, "repeat_A": {"[001]": 3.58, "[1-40]": 0.0}, "highest_hop": 2, "migration_barrier_eV": {"r²SCAN": 1.27, "PBEsol": 1.33, "RPBE": 1.11}}, "lowest_route_along_[1-40]": {"hops_in_a_repeat": 20, "repeat_A": {"[001]": 1.79, "[1-40]": 7.37}, "highest_hop": 5, "migration_barrier_eV": {"r²SCAN": 1.79, "PBEsol": 1.85, "RPBE": 1.53}}}, {"defect": "Mg as an interstitial, or on a site beside an interstitial Cu atom", "searched": {"PET-MAD": {"starts": 162, "forms": 67, "paths": 759}, "r²SCAN": {"forms": 22, "paths": 11, "further_tops_looked_at": 10}}, "forms": [{"form": "A", "Mg": {"height_A": 0.0, "neighbours_A": {"Cu": [2.63, 2.67, 2.67, 2.69, 2.7, 2.72, 2.88, 2.88, 2.89, 2.91, 2.98, 2.99, 2.99, 3.0]}, "next_atom_beyond_those_A": 3.38, "Voronoi_volume_A3": 15.3, "from_the_nearest_Cu_site_A": 0.11, "Bader_charge_e": 1.6}, "Cu_atom_farthest_off_a_site": {"height_A": 0.07, "neighbours_A": {"Cu": [2.3, 2.33, 2.33, 2.34, 2.35, 2.36, 2.36, 2.48, 2.57, 2.67, 2.84]}, "next_atom_beyond_those_A": 3.57, "Voronoi_volume_A3": 10.4, "from_the_nearest_Cu_site_A": 1.83}, "Mg_to_that_A": 4.19, "host_atoms_well_off_their_sites": 1, "over_the_lowest_form_eV": {"r²SCAN": 0.0}}, {"form": "B", "Mg": {"height_A": 0.0, "neighbours_A": {"Cu": [2.35, 2.51, 2.51, 2.68, 2.68, 2.89, 2.89, 2.89, 2.89, 2.99, 3.0, 3.0, 3.0]}, "next_atom_beyond_those_A": 3.05, "Voronoi_volume_A3": 14.4, "from_the_nearest_Cu_site_A": 0.38, "Bader_charge_e": 1.59}, "Cu_atom_farthest_off_a_site": {"height_A": 0.0, "neighbours_A": {"Cu": [2.3, 2.3, 2.37, 2.37, 2.37, 2.37, 2.42, 2.42, 2.77, 2.77], "Mg": [2.35]}, "next_atom_beyond_those_A": 3.49, "Voronoi_volume_A3": 10.2, "from_the_nearest_Cu_site_A": 1.97}, "Mg_to_that_A": 2.35, "host_atoms_well_off_their_sites": 1, "over_the_lowest_form_eV": {"r²SCAN": 0.26}}, {"form": "C", "Mg": {"height_A": 0.0, "neighbours_A": {"Cu": [2.62, 2.62, 2.64, 2.66, 2.68, 2.69, 2.73, 2.74, 2.75, 2.75, 2.82, 2.83]}, "next_atom_beyond_those_A": 3.2, "Voronoi_volume_A3": 14.1, "from_the_nearest_Cu_site_A": 0.27, "Bader_charge_e": 1.59}, "Cu_atom_farthest_off_a_site": {"height_A": 0.0, "neighbours_A": {"Cu": [2.26, 2.34, 2.34, 2.37, 2.37, 2.38, 2.39, 2.41, 2.58, 2.73, 2.73]}, "next_atom_beyond_those_A": 3.6, "Voronoi_volume_A3": 10.4, "from_the_nearest_Cu_site_A": 1.82}, "Mg_to_that_A": 3.86, "host_atoms_well_off_their_sites": 1, "over_the_lowest_form_eV": {"r²SCAN": 0.55}}, {"form": "D", "Mg": {"height_A": 1.01, "neighbours_A": {"Cu": [2.42, 2.43, 2.44, 2.52, 2.58, 2.59, 2.6, 2.78, 2.79, 2.98]}, "next_atom_beyond_those_A": 3.16, "Voronoi_volume_A3": 13.6, "from_the_nearest_Cu_site_A": 0.56, "Bader_charge_e": 1.56}, "Cu_atom_farthest_off_a_site": {"height_A": 0.05, "neighbours_A": {"Cu": [2.3, 2.33, 2.33, 2.35, 2.37, 2.39, 2.5, 2.52, 2.68, 2.83], "Mg": [2.52]}, "next_atom_beyond_those_A": 3.62, "Voronoi_volume_A3": 10.7, "from_the_nearest_Cu_site_A": 1.84}, "Mg_to_that_A": 2.52, "host_atoms_well_off_their_sites": 1, "over_the_lowest_form_eV": {"r²SCAN": 0.88}}, {"form": "E", "Mg": {"height_A": 1.31, "neighbours_A": {"Cu": [2.43, 2.46, 2.54, 2.6, 2.61, 2.66, 2.66, 2.67, 2.76, 2.77, 2.8, 2.86]}, "next_atom_beyond_those_A": 3.23, "Voronoi_volume_A3": 13.2, "from_the_nearest_Cu_site_A": 0.32, "Bader_charge_e": 1.59}, "Cu_atom_farthest_off_a_site": {"height_A": 1.13, "neighbours_A": {"Cu": [2.18, 2.3, 2.32, 2.34, 2.36, 2.43, 2.5, 2.51, 2.62]}, "next_atom_beyond_those_A": 3.04, "Voronoi_volume_A3": 10.9, "from_the_nearest_Cu_site_A": 1.17}, "Mg_to_that_A": 4.3, "host_atoms_well_off_their_sites": 2, "over_the_lowest_form_eV": {"r²SCAN": 1.23}}], "main_hops": [{"hop": 1, "between_forms": ["C", "B"], "atoms_that_move_A": [["Cu", 2.69], ["Mg", 2.13], ["Cu", 1.94], ["Cu", 1.89]], "Mg_at_the_top": {"height_A": 0.0, "neighbours_A": {"Cu": [2.56, 2.57, 2.6, 2.6, 2.61, 2.68, 2.75, 2.86, 2.9, 2.91]}, "next_atom_beyond_those_A": 3.23, "Voronoi_volume_A3": 15.4, "Bader_charge_e": 1.58}, "top_over_its_two_ends_eV": {"r²SCAN": [0.55, 0.84]}, "top_over_the_lowest_form_eV": {"r²SCAN": 1.1}}, {"hop": 2, "between_forms": ["one that isn't listed", "one that isn't listed"], "atoms_that_move_A": [["Cu", 4.33], ["Mg", 2.73], ["Cu", 2.45]], "Mg_at_the_top": {"height_A": 1.87, "neighbours_A": {"Cu": [2.36, 2.36, 2.42, 2.48, 2.58, 2.65, 2.71, 2.82, 2.88, 2.88]}, "next_atom_beyond_those_A": 3.14, "Voronoi_volume_A3": 13.5, "Bader_charge_e": 1.57}, "top_over_the_lowest_form_eV": {"r²SCAN": 1.94}}, {"hop": 3, "between_forms": ["E", "D"], "atoms_that_move_A": [["Cu", 2.37], ["Mg", 2.28], ["Cu", 2.0], ["Cu", 1.98], ["Cu", 0.91]], "Mg_at_the_top": {"height_A": 0.79, "neighbours_A": {"Cu": [2.44, 2.46, 2.48, 2.56, 2.56, 2.62, 2.65, 2.67, 2.7, 2.77, 2.87]}, "next_atom_beyond_those_A": 3.17, "Voronoi_volume_A3": 13.0, "Bader_charge_e": 1.57}, "top_over_its_two_ends_eV": {"r²SCAN": [0.75, 1.09]}, "top_over_the_lowest_form_eV": {"r²SCAN": 1.98}}], "lowest_route_along_[001]": {"hops_in_a_repeat": 3, "repeat_A": {"[001]": 3.58, "[1-40]": 0.0}, "highest_hop": 1, "migration_barrier_eV": {"r²SCAN": 1.1, "PBEsol": 1.13, "RPBE": 0.95}}, "lowest_route_along_[1-40]": {"hops_in_a_repeat": 9, "repeat_A": {"[001]": 1.79, "[1-40]": 7.37}, "highest_hop": 3, "migration_barrier_eV": {"r²SCAN": 1.98, "PBEsol": 2.04, "RPBE": 1.7}}}], "result": {"in the perfect crystal": {"carried_in_r²SCAN_by": "Mg in place of Cu, with one Cu vacancy", "activation_energy_eV": {"r²SCAN": 1.79, "PBEsol": 1.88, "RPBE": 1.54}}, "along [001]": {"carried_in_r²SCAN_by": "Mg as an interstitial, or on a site beside an interstitial Cu atom", "activation_energy_eV": {"r²SCAN": 1.45, "PBEsol": 1.48, "RPBE": 1.27}}, "along [1-40]": {"carried_in_r²SCAN_by": "Mg in place of Cu, with one Cu vacancy", "activation_energy_eV": {"r²SCAN": 2.23, "PBEsol": 2.33, "RPBE": 1.91}}, "segregation_energy_eV_negative_if_bound": {"r²SCAN": -0.99, "PBEsol": -1.03, "RPBE": -0.85}, "easiest_top_over_the_lowest_state_in_the_perfect_crystal_eV": {"r²SCAN": 0.45, "PBEsol": 0.45, "RPBE": 0.42}, "easiest_direction_less_the_perfect_crystal_eV": {"r²SCAN": -0.34, "PBEsol": -0.4, "RPBE": -0.28}, "agreement": "The methods agree on the sign. In r²SCAN, PBEsol and RPBE the activation energy is lower along the boundary. They span 0.12 eV, or 30% of the largest.", "with_the_segregation_energy_counted": {"about": "That difference plus the segregation energy is the change in the activation energy of the flux of Mg, while it's dilute and in equilibrium with the perfect crystal. A strongly bound one soon fills its sites, and then gains less.", "easiest_direction_less_the_perfect_crystal_eV": {"r²SCAN": -1.33, "PBEsol": -1.43, "RPBE": -1.12}, "agreement": "The methods agree on the sign. In r²SCAN, PBEsol and RPBE that flux has a lower activation energy along the boundary. They span 0.31 eV, or 22% of the largest."}, "log10_rates": {"about": "The common logarithm of (kT/h) exp(−E/kT), per second, with that activation energy as E. The prefactor is assumed, and entropies and correlation are left out, so it may be off by a few powers of ten.", "at_100_C": {"easiest direction": {"r²SCAN": -6.7, "PBEsol": -7.1, "RPBE": -4.3, "spread": 2.8}, "perfect crystal": {"r²SCAN": -11.3, "PBEsol": -12.5, "RPBE": -7.9, "spread": 4.6}}, "at_400_C": {"easiest direction": {"r²SCAN": 2.3, "PBEsol": 2.1, "RPBE": 3.6, "spread": 1.5}, "perfect crystal": {"r²SCAN": -0.3, "PBEsol": -0.9, "RPBE": 1.6, "spread": 2.5}}}}, "structures": {"of": "Mg as an interstitial, or on a site beside an interstitial Cu atom, at the boundary, relaxed in r²SCAN", "cell_A": [[5.3635, -7.3714, 0.0], [5.3635, 7.3714, 0.0], [0.0, 0.0, 23.923]], "boundary_at_z_A": 11.96, "symbols": "Cu Cu Cu Cu Cu Cu Cu Cu Cu Cu Cu Cu Cu Cu Cu Cu Cu Cu Cu Cu Cu Cu Cu Cu Cu Cu Cu Cu Cu Cu Cu Cu Cu Cu Cu Cu Cu Cu Cu Cu Cu Cu Cu Cu Cu Cu Cu Cu Cu Cu Cu Cu Cu Cu Cu Cu Cu Cu Cu Cu Cu Cu Cu Cu Cu Cu Cu Cu Cu Cu Cu Cu Cu Cu Cu Cu Cu Cu Cu Cu Cu Cu Cu Cu Cu Cu Cu Cu Cu Cu Cu Cu Cu Cu Cu Cu Cu Cu Cu Cu Cu Cu Cu Cu Cu Cu Cu Cu Cu Cu Cu Cu Cu Cu Cu Cu Cu Cu Cu Cu Cu Cu Cu Cu Cu Cu Cu Cu Cu Cu Cu Cu Cu Cu Cu Cu Cu Cu Cu Cu Cu Cu Cu Cu Cu Cu Cu Cu Cu Cu Cu Cu Cu Cu Cu Cu Cu Cu Cu Cu Cu Cu Mg", "lowest_form_A": [[1.79, 3.15, 0.0], [0.0, 5.0, 0.0], [1.79, 6.81, 0.0], [0.0, 1.58, 1.15], [0.0, 7.17, 1.53], [1.79, 5.32, 1.85], [1.79, 5.32, 22.07], [0.0, 7.17, 22.39], [0.0, 1.58, 22.77], [5.36, 3.15, 0.0], [3.58, 5.0, 0.0], [5.36, 6.81, 0.0], [3.58, 1.58, 1.15], [3.58, 7.17, 1.53], [5.36, 5.32, 1.85], [5.36, 5.32, 22.07], [3.58, 7.17, 22.39], [3.58, 1.58, 22.77], [8.94, 3.15, 0.0], [7.15, 5.0, 0.0], [8.94, 6.81, 0.0], [7.15, 1.58, 1.15], [7.15, 7.17, 1.53], [8.94, 5.32, 1.85], [8.94, 5.32, 22.07], [7.15, 7.17, 22.39], [7.15, 1.58, 22.77], [-0.0, 3.71, 2.18], [1.79, 2.0, 2.72], [-0.0, 0.18, 3.19], [0.0, 5.81, 3.6], [1.78, 4.11, 4.0], [0.0, 2.39, 4.41], [1.79, 0.65, 4.86], [1.78, 6.25, 5.34], [0.01, 4.53, 5.76], [1.78, 2.81, 6.16], [-0.0, 1.08, 6.57], [0.01, 6.69, 7.06], [1.78, 4.94, 7.53], [-0.01, 3.24, 7.91], [1.79, 1.53, 8.28], [1.82, 7.14, 8.71], [-0.04, 5.33, 9.29], [1.78, 3.6, 9.73], [-0.02, 1.96, 10.03], [1.8, 0.24, 10.37], [1.87, 5.75, 10.75], [0.03, 3.77, 11.76], [1.86, 2.24, 11.95], [0.02, 0.56, 11.95], [-0.08, 6.05, 12.03], [1.78, 0.29, 13.56], [-0.02, 2.05, 13.81], [1.78, 3.64, 14.18], [-0.06, 5.38, 14.62], [1.83, 7.18, 15.21], [1.78, 1.57, 15.63], [-0.01, 3.27, 15.98], [1.78, 4.97, 16.37], [0.01, 6.72, 16.85], [-0.0, 1.11, 17.35], [1.78, 2.83, 17.76], [0.01, 4.55, 18.16], [1.78, 6.27, 18.58], [1.79, 0.66, 19.06], [0.0, 2.41, 19.51], [1.78, 4.12, 19.92], [0.0, 5.82, 20.32], [-0.0, 0.19, 20.73], [1.79, 2.01, 21.21], [-0.0, 3.71, 21.74], [3.58, 3.71, 2.18], [5.36, 2.0, 2.73], [3.58, 0.18, 3.19], [3.57, 5.81, 3.6], [5.36, 4.11, 4.01], [3.58, 2.39, 4.41], [5.37, 0.63, 4.88], [5.36, 6.26, 5.32], [3.56, 4.52, 5.75], [5.37, 2.81, 6.13], [3.58, 1.08, 6.56], [3.58, 6.69, 7.02], [5.36, 4.92, 7.45], [3.58, 3.22, 7.9], [5.37, 1.54, 8.26], [5.37, 7.15, 8.69], [3.64, 5.32, 9.19], [5.42, 3.62, 9.74], [3.6, 2.01, 10.06], [5.36, 0.26, 10.28], [5.5, 5.82, 10.77], [1.92, 5.79, 13.2], [5.42, 2.24, 11.95], [3.61, 0.51, 11.97], [5.54, 5.82, 13.13], [5.37, 0.33, 13.67], [3.59, 2.04, 13.85], [5.44, 3.64, 14.18], [3.68, 5.35, 14.73], [5.38, 7.18, 15.22], [5.38, 1.58, 15.68], [3.58, 3.25, 16.02], [5.36, 4.94, 16.49], [3.59, 6.71, 16.89], [3.57, 1.1, 17.35], [5.37, 2.83, 17.8], [3.56, 4.54, 18.17], [5.36, 6.28, 18.61], [5.37, 0.65, 19.04], [3.57, 2.41, 19.51], [5.36, 4.13, 19.92], [3.57, 5.82, 20.32], [3.58, 0.19, 20.73], [5.36, 2.01, 21.2], [3.58, 3.71, 21.74], [7.15, 3.71, 2.18], [8.94, 2.0, 2.72], [7.15, 0.18, 3.2], [7.16, 5.81, 3.6], [8.94, 4.11, 4.01], [7.16, 2.39, 4.41], [8.94, 0.64, 4.87], [8.95, 6.26, 5.33], [7.16, 4.53, 5.75], [8.95, 2.8, 6.15], [7.16, 1.07, 6.57], [7.15, 6.71, 6.99], [8.96, 4.94, 7.49], [7.17, 3.21, 7.88], [8.94, 1.5, 8.31], [8.92, 7.15, 8.7], [7.13, 5.35, 9.07], [8.91, 3.61, 9.73], [7.17, 1.97, 10.07], [8.97, 0.14, 10.41], [8.7, 5.74, 10.76], [7.07, 4.1, 11.91], [8.86, 2.26, 11.95], [7.13, 0.47, 11.96], [8.6, 5.75, 13.14], [8.99, 0.17, 13.5], [7.19, 2.0, 13.84], [8.91, 3.65, 14.18], [7.11, 5.38, 14.89], [8.91, 7.17, 15.21], [8.96, 1.54, 15.6], [7.18, 3.23, 16.04], [8.96, 4.97, 16.43], [7.15, 6.74, 16.93], [7.17, 1.09, 17.35], [8.96, 2.82, 17.77], [7.17, 4.55, 18.17], [8.96, 6.28, 18.59], [8.94, 0.65, 19.06], [7.16, 2.41, 19.51], [8.95, 4.12, 19.91], [7.16, 5.82, 20.32], [7.15, 0.19, 20.73], [8.94, 2.01, 21.2], [7.15, 3.71, 21.74], [3.69, 4.22, 11.96]], "top_of_the_easiest_route_A": [[1.79, 3.15, 0.0], [0.0, 5.0, 0.0], [1.79, 6.81, 0.0], [0.0, 1.58, 1.15], [0.0, 7.17, 1.53], [1.79, 5.32, 1.85], [1.79, 5.32, 22.07], [0.0, 7.17, 22.39], [0.0, 1.58, 22.77], [5.36, 3.15, 0.0], [3.58, 5.0, 0.0], [5.36, 6.81, 0.0], [3.58, 1.58, 1.15], [3.58, 7.17, 1.53], [5.36, 5.32, 1.85], [5.36, 5.32, 22.07], [3.58, 7.17, 22.39], [3.58, 1.58, 22.77], [8.94, 3.15, 0.0], [7.15, 5.0, 0.0], [8.94, 6.81, 0.0], [7.15, 1.58, 1.15], [7.15, 7.17, 1.53], [8.94, 5.32, 1.85], [8.94, 5.32, 22.07], [7.15, 7.17, 22.39], [7.15, 1.58, 22.77], [-0.0, 3.71, 2.17], [1.79, 2.01, 2.71], [-0.0, 0.19, 3.19], [0.01, 5.81, 3.58], [1.79, 4.11, 3.99], [-0.0, 2.4, 4.4], [1.79, 0.66, 4.84], [1.79, 6.25, 5.33], [0.02, 4.53, 5.72], [1.8, 2.83, 6.13], [-0.01, 1.1, 6.54], [0.0, 6.68, 7.05], [1.8, 4.96, 7.51], [-0.02, 3.26, 7.86], [1.81, 1.54, 8.22], [1.78, 7.13, 8.73], [-0.1, 5.32, 9.27], [1.83, 3.58, 9.55], [-0.09, 2.0, 9.92], [1.77, 0.47, 10.37], [1.8, 5.64, 10.71], [-0.22, 5.57, 11.96], [-0.02, 0.59, 11.96], [1.8, 5.63, 13.2], [1.77, 0.46, 13.55], [-0.09, 1.99, 14.0], [1.83, 3.57, 14.37], [-0.1, 5.31, 14.65], [1.78, 7.12, 15.19], [1.81, 1.53, 15.7], [-0.02, 3.25, 16.06], [1.8, 4.96, 16.41], [0.0, 6.68, 16.88], [-0.01, 1.09, 17.38], [1.8, 2.82, 17.79], [0.02, 4.53, 18.2], [1.79, 6.25, 18.6], [1.79, 0.66, 19.08], [-0.0, 2.4, 19.52], [1.79, 4.11, 19.93], [0.01, 5.81, 20.33], [-0.0, 0.19, 20.74], [1.79, 2.01, 21.21], [-0.0, 3.71, 21.75], [3.58, 3.71, 2.17], [5.36, 2.01, 2.71], [3.58, 0.19, 3.18], [3.57, 5.81, 3.59], [5.36, 4.12, 4.0], [3.58, 2.4, 4.4], [5.37, 0.63, 4.85], [5.35, 6.27, 5.31], [3.57, 4.53, 5.73], [5.38, 2.8, 6.13], [3.6, 1.09, 6.55], [3.58, 6.69, 7.05], [5.35, 4.94, 7.43], [3.63, 3.24, 7.88], [5.39, 1.52, 8.31], [5.41, 7.16, 8.66], [3.71, 5.33, 9.27], [5.47, 3.65, 9.78], [3.66, 2.04, 10.04], [5.34, 0.15, 10.4], [5.8, 5.84, 10.76], [3.79, 5.92, 11.95], [5.47, 2.2, 11.96], [3.55, 0.6, 11.96], [5.8, 5.82, 13.15], [5.35, 0.14, 13.52], [3.66, 2.01, 13.9], [5.46, 3.64, 14.14], [3.71, 5.32, 14.64], [5.41, 7.15, 15.26], [5.39, 1.5, 15.62], [3.63, 3.23, 16.05], [5.34, 4.93, 16.49], [3.57, 6.68, 16.87], [3.6, 1.08, 17.37], [5.38, 2.79, 17.79], [3.57, 4.53, 18.19], [5.35, 6.27, 18.61], [5.37, 0.63, 19.07], [3.58, 2.39, 19.52], [5.36, 4.11, 19.92], [3.57, 5.81, 20.33], [3.58, 0.18, 20.74], [5.37, 2.01, 21.21], [3.58, 3.71, 21.75], [7.15, 3.71, 2.18], [8.94, 2.01, 2.72], [7.15, 0.18, 3.19], [7.15, 5.82, 3.6], [8.94, 4.12, 4.0], [7.15, 2.39, 4.4], [8.93, 0.64, 4.86], [8.96, 6.26, 5.3], [7.15, 4.53, 5.74], [8.93, 2.81, 6.12], [7.14, 1.06, 6.56], [7.17, 6.74, 6.94], [8.97, 4.94, 7.43], [7.14, 3.2, 7.88], [8.9, 1.54, 8.24], [8.92, 7.18, 8.7], [7.16, 5.36, 8.93], [8.85, 3.66, 9.76], [7.17, 1.95, 10.1], [8.98, 0.23, 10.28], [8.51, 5.86, 10.76], [7.17, 4.02, 11.96], [8.95, 2.29, 11.96], [7.22, 0.37, 11.96], [8.52, 5.85, 13.16], [8.98, 0.22, 13.64], [7.16, 1.94, 13.82], [8.85, 3.65, 14.17], [7.16, 5.36, 14.98], [8.92, 7.16, 15.22], [8.9, 1.53, 15.68], [7.14, 3.19, 16.05], [8.97, 4.93, 16.49], [7.16, 6.73, 16.98], [7.14, 1.05, 17.36], [8.93, 2.81, 17.8], [7.15, 4.53, 18.18], [8.96, 6.26, 18.62], [8.93, 0.63, 19.06], [7.15, 2.39, 19.52], [8.94, 4.11, 19.93], [7.15, 5.82, 20.32], [7.15, 0.18, 20.74], [8.94, 2.0, 21.21], [7.15, 3.71, 21.74], [3.51, 3.61, 12.0], [0.94, 3.16, 11.96]]}, "notes_on_the_results": {"doubts": ["For Mg as an interstitial, or on a site beside an interstitial Cu atom, at the boundary: in this narrow cell it can travel through its periodic image, by a closed row of displaced atoms or by leaving a part of itself behind, which is no lone defect's route. Such forms, and the hops whose proposed paths do so, were set aside. ", "For Mg as an interstitial, or on a site beside an interstitial Cu atom, at the boundary: its highest hop along [001] moves 4 atoms at once, by 8.7 Å in all, in a cell only 9.1 Å wide, so its barrier may depend on that width.", "For Mg as an interstitial, or on a site beside an interstitial Cu atom, at the boundary: its highest hop along [1-40] moves 5 atoms at once, by 9.5 Å in all, in a cell only 9.1 Å wide, so its barrier may depend on that width."]}, "run_times": ["search for forms and paths on the learned potential PET-MAD, 32 runs (107 to 163 atoms): 2 to 4,138 s each on 8 vCPUs (AMD EPYC, AMD EPYC 9755, Intel Xeon).", "search for forms and paths on the learned potential PET-MAD, 4 runs (161 to 163 atoms): 41 to 7,394 s each on 16 vCPUs (AMD EPYC, AMD EPYC 9755, Intel Xeon).", "force constants on the learned potential PET-MAD, from which DFT's optimiser starts, 25 runs (161 to 163 atoms): 46 to 467 s each on 8 vCPUs (AMD EPYC, AMD EPYC 9755, Intel Xeon).", "r²SCAN relaxations of forms, paths and saddles in the DFT code, 35 runs (161 to 163 atoms): 9 to 164 s each on one H100.", "r²SCAN single point, with a search for lower electronic states, in the DFT code, 26 runs (107 to 163 atoms): 37 to 65 s each on one H100.", "PBEsol stresses of the perfect crystal, for its lattice, in the DFT code (1 atoms): 4 s on 16 vCPUs (AMD EPYC).", "PBEsol single point, with a search for lower electronic states, in the DFT code, 11 runs (161 to 163 atoms): 27 to 33 s each on one H100.", "RPBE stresses of the perfect crystal, for its lattice, in the DFT code (1 atoms): 5 s on 16 vCPUs (AMD EPYC).", "RPBE single point, with a search for lower electronic states, in the DFT code, 11 runs (161 to 163 atoms): 27 to 35 s each on one H100.", "r²SCAN single point, with a search for lower electronic states, in the DFT code (162 atoms): 60 s on one H200.", "PBEsol single point, with a search for lower electronic states, in the DFT code (162 atoms): 26 s on one H200.", "RPBE single point, with a search for lower electronic states, in the DFT code (162 atoms): 27 s on one H200.", "r²SCAN relaxations of forms, paths and saddles in the DFT code, 5 runs (107 to 108 atoms): 139 to 314 s each on 8 vCPUs (AMD EPYC, AMD EPYC 9755, Intel Xeon).", "PBEsol single point, with a search for lower electronic states, in the DFT code, 4 runs (107 to 108 atoms): 311 to 747 s each on 8 vCPUs (AMD EPYC, AMD EPYC 9755).", "RPBE single point, with a search for lower electronic states, in the DFT code, 4 runs (107 to 108 atoms): 339 to 674 s each on 8 vCPUs (AMD EPYC, AMD EPYC 9755).", "r²SCAN single point, with a search for lower electronic states, in the DFT code (108 atoms): 371 s on 16 vCPUs (AMD EPYC)."]}